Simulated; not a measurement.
{"title": "A matched pair for the selective deposition of HfO₂: HfCl₄, with hexyne as the inhibitor, on oxidised W and on SiO₂", "precursor": "HfCl₄ [hafnium tetrachloride]", "inhibitor": "hexyne [3-hexyne]", "co-reactant": "H₂O [water]", "series": ["Selective deposition: HfCl₄ [hafnium tetrachloride], after hexyne [3-hexyne], on two surfaces. The first is each member in turn, and the second is amorphous SiO₂ with 4.1 OH per nm²", "Selective deposition: HfCl₄ [hafnium tetrachloride], after each inhibitor, on two surfaces. The first is amorphous WO₃ with 4.1 OH per nm² (a model of tungsten's native oxide), and the second is amorphous SiO₂ with 4.1 OH per nm²"], "method": "Plane-wave PAW DFT, on periodic slabs. Learned potentials quenched any glass and proposed the poses and paths, and r²SCAN+rVV10 refined the lowest, so it gives the structures, bond lengths and charges. The other functionals' energies are single points on those structures, with hybrids only where the slab has a gap. A lower pose or path may exist, and only a few sorts of first reaction were searched. On a layer those were up to three sorts at what is left of the surface, and one attack on the inhibitor.", "known_errors": "Such calculations failed our test of whether they predict a measured selectivity. A kinetic rule, which we fixed beforehand, turned their energies into a call of growth on one surface, on the other, or with no selectivity. It was right for 22 of 50 published cases (44%), where always saying “no selectivity” is right for 25. Of the 25 selective cases it got 6 and had 3 backwards, and it called 9 of the other 25 selective. Where all the functionals agreed it was right for 19 of 38. On 24 further cases it got 11, as does that same guess. This tests the slabs, the energies and that rule together, and says nothing of any one energy's accuracy. The simpler comparisons of rates that are given here weren't tested themselves, and neither they nor the methods' agreement should be read as a forecast of whether or where a film grows. Each surface is one small, ideal patch, which is taken to stay as it is. A rate is that of the most reactive site that was found, however scarce, so a face with few such sites can seem as reactive as one with many. Steps, grain boundaries, dirt, later reactions, the precursor's decomposition in the gas and the growth of nuclei are left out, so a ratio of first steps' rates isn't a film's selectivity. This method's transition states missed our check against measurements: r²SCAN+rVV10 put 18 of 19, mostly of small molecules on silicon and metals, lower against the gas than experiments do, and was off by 0.38 eV on average (76% of their mean size, or 3.7 decades in a rate at 250 °C), and rev-vdW-DF2 by 0.30 eV (59%). A second check judged r²SCAN+rVV10's mean errors by pass marks that we fixed beforehand. Its measurements are mostly of small molecules, and its desorptions mostly of weakly bound ones, near 200 K. The 55 free-energy barriers to desorption from metals were 22% off, mostly too high, which passes, but is no better than guessing one value for all (rev-vdW-DF2 was 30% off, mostly too low, and misses). Without Au and Ag r²SCAN+rVV10's error is 32%, which would miss. The 31 on bare oxides and graphite were 18% off, which passes (rev-vdW-DF2 was 29% off, and misses). The 20 prefactors of desorption were 1.5 decades off, mostly too high, which only just passes, but is no better than guessing one value for all. The 16 free-energy barriers to a first reaction on metals were 26% off, mostly too low, which misses (rev-vdW-DF2 was 26% off, mostly too low, and misses). The 14 free-energy barriers to a layer's decomposition on metals were 51% off, mostly too high, which misses, and is no better than guessing one value for all (rev-vdW-DF2 was 50% off, and misses). The worst was four times too high, in a perfect layer that left its fragments no free site, and 3 more layers gave no value. The 10 chances that a precursor reacts at a collision were 4.2 decades off, too high in 8, which misses, and is no better than guessing one value for all (rev-vdW-DF2 was 4.0 decades off, too high in 8, and misses). About half of those references are our estimates from the dose that saturates a face, whereas the calculation is for its best site. The 12 chances that H₂ or CH₄ reacts at a collision with a metal were 1.6 decades off, too high in 12, which passes (rev-vdW-DF2 was 1.0 decades off, too high in 10, and passes). The 43 full layers' densities were 27% off, which misses. On metals the outcome was right for 42 of 43 molecules that react on heating, and 18 of 27 that leave whole, which misses. Another 5 of its slowest cases hadn't ended. No rate was checked for a precursor of Mo, Ru or Hf, on a native oxide, or for any precursor on a layer. The SiO₂ slab isn't in its lowest form. The values here count from the slab as it was prepared, unless they say otherwise.", "definitions": "Energies are electronic ones, in eV, with no zero-point term. A binding energy, a top and a reaction energy count from the surface and the molecule apart, and are negative where they lie lower. A reaction's top is its highest saddle, or what stands in for one, and its products may lie higher still. Its barrier is that top above the whole molecule's bound state, as it's given. No barrier was searched between that state and the gas or a path's start, so the desorption barrier is taken as the binding's size. A reaction's values are those of the site where its path was followed, and its product may lie lower at another. A table of the fastest reaction's rates takes each method's own fastest at each temperature. But on a layer each reaction's way in from the gas was followed too, and gives the top where it's the harder step. A layer's loss counts from the intact layer, with any co-reactant apart. It's that of one of the better-held molecules, so a weaker one may go sooner, and the last ones later. A method that has no value for it is given r²SCAN+rVV10's in the fates. Those and the uptakes are a freshly dosed layer's, before any co-reactant. A star marks what is bound to the surface, and ·H a molecule or ligand that has taken up a hydrogen.", "rates": {"about": "Rates are by transition-state theory, from each named method's energies on r²SCAN+rVV10's structures, with a value for each temperature. The spread is the range of the methods' logarithms. rev-vdW-DF2 and optB88-vdW are close kin, so their agreement shows little. Gases are ideal, with their translation, rigid rotation, symmetry number and spin. Calculated vibrations are r²SCAN+rVV10's harmonic ones, of the whole molecule and of the surface's light atoms that it engages. A small imaginary one counts as real, and any under 50 cm⁻¹ is raised to that. Vibrations from the clean face are r²SCAN+rVV10's harmonic ones for the same sort of state without the inhibitor, so they leave out any entropy that crowding takes. Estimated vibrations come from a rule of ours, which turns a gas's rigid motions into soft vibrations and is fitted to calculated ones, so their prefactors are only typical ones. On 919 calculated states, most of them outside that fit, it misses the free energy's thermal part by 12% on average (about 13-fold in a rate at 280 °C), and by far more with bulky ligands, so it's shifted to match a like calculated state where there is one. Every site is taken to cover 0.2 nm², to match the calculated one, to ignore its neighbours and to trap each molecule that strikes it while it's empty. Desorption follows from that by detailed balance. “At once” marks a constant over kT/h, about 10¹³ s⁻¹, where this theory fails and no spread is given. A reaction's rate is how fast an unreacted site is converted for good, if that were its only reaction. A product can fall back until its by-product leaves, or until a further step uses it up, which is assumed to take a second. Only the time that a site spends unreacted is counted, so a rate can exceed that step's. A layer's group that leaves as a molecule counts as lost only once it's in the gas. The rate includes the wait for a molecule, so it can't exceed the collisions, and methods that all reach that limit may still differ on the barrier. Tunnelling, other conformers and a weakly bound molecule's free gliding are left out, so the spread isn't the whole error. These are single steps on an ideal face, and not rates of growth.", "celsius": [150, 250, 350], "pressures_Pa": {"precursor": 10, "inhibitor": 100, "co-reactant": 100}}, "surfaces": {"oxidised W": {"is": "amorphous WO₃ with 4.1 OH per nm² (a model of tungsten's native oxide)", "note": "This is one patch of 1.5 nm² of one glass, whose sites differ from each other and from other patches'. All of its W is W(VI), where a real native oxide has lower oxides and the metal beneath it, which can take or give electrons.", "slab's_band_edges_from_the_vacuum_eV": {"r²SCAN+rVV10": {"highest_filled": -8.19, "lowest_empty": -5.36}, "HSE06-D3(BJ)": {"highest_filled": -8.97, "lowest_empty": -5.14}}}, "SiO₂": {"is": "amorphous SiO₂ with 4.1 OH per nm²", "note": "This is one patch of 1.5 nm² of one glass, whose sites differ from each other and from other patches'. It has strained small rings, and hollows about 5 Å deep.", "slab's_band_edges_from_the_vacuum_eV": {"r²SCAN+rVV10": {"highest_filled": -8.15, "lowest_empty": -1.93}, "HSE06-D3(BJ)": {"highest_filled": -9.09, "lowest_empty": -1.75}}}}, "precursor_on_the_clean_surfaces": {"oxidised W": {"doubts": ["Some of these results are doubtful; see the notes after them."], "whole_molecule": {"shortest_distances_Å": {"its Hf to the face's O": 2.19, "its Cl to the face's H": 1.98}, "its_most_stretched_bond": "Hf–Cl, by 7%", "bader_charge_of_the_bound_molecule_e": 0.0, "binding_energy_eV": {"r²SCAN+rVV10": -1.28, "rev-vdW-DF2": -1.02, "optB88-vdW": -1.22, "HSE06-D3(BJ)": -1.38, "ωB97M-V": -1.25, "spread": "0.36 eV (28%)"}, "vibrations": "calculated", "desorption": {"log10_prefactor_per_second_at_250_C": 17.3, "log10_rate_constant_per_second": {"r²SCAN+rVV10": [3.0, 5.8, 7.6], "rev-vdW-DF2": [6.1, 8.3, 9.7], "optB88-vdW": [3.8, 6.4, 8.1], "HSE06-D3(BJ)": [1.9, 4.9, 6.8], "ωB97M-V": [3.5, 6.1, 7.9], "spread": [4.2, 3.4, 2.9]}}}, "fastest_reaction_by_r²SCAN+rVV10_at_250_C": {"equation": "O–H* + HfCl₄ → O–HfCl₃* + HCl", "sort": "exchange of its Cl with the face's O–H", "lengths_at_its_top_Å": {"O–H, parting": 1.43, "H–Cl, forming": 1.41, "Hf–O, forming": 2.14}, "reaction_energy_with_the_by_product_in_the_gas_eV": {"r²SCAN+rVV10": -0.73, "rev-vdW-DF2": -0.61, "optB88-vdW": -0.75, "HSE06-D3(BJ)": -0.87, "ωB97M-V": -0.77, "spread": "0.26 eV (36%)"}, "desorption_barrier_of_the_by_product_eV": {"r²SCAN+rVV10": 0.3, "rev-vdW-DF2": 0.2, "optB88-vdW": 0.26, "HSE06-D3(BJ)": 0.22, "ωB97M-V": 0.25, "spread": "0.10 eV (33%)"}, "vibrations": "calculated", "log10_prefactor_per_second_at_250_C": 12.6}, "notes_on_the_results": {"doubts": ["D3's coefficients for W switch near these structures, by a step of about 0.12 eV for each such atom, so HSE06-D3(BJ)'s values are less sure."]}}, "SiO₂": {"whole_molecule": {"shortest_distances_Å": {"its Hf to the face's O": 2.32, "its Cl to the face's H": 2.36}, "its_most_stretched_bond": "Hf–Cl, by 6%", "bader_charge_of_the_bound_molecule_e": -0.04, "binding_energy_eV": {"r²SCAN+rVV10": -1.32, "rev-vdW-DF2": -1.03, "optB88-vdW": -1.28, "HSE06-D3(BJ)": -1.36, "ωB97M-V": -1.44, "spread": "0.41 eV (31%)"}, "vibrations": "calculated", "desorption": {"log10_prefactor_per_second_at_250_C": 17.4, "log10_rate_constant_per_second": {"r²SCAN+rVV10": [3.0, 5.7, 7.6], "rev-vdW-DF2": [6.4, 8.5, 9.9], "optB88-vdW": [3.5, 6.2, 8.0], "HSE06-D3(BJ)": [2.5, 5.4, 7.3], "ωB97M-V": [1.6, 4.6, 6.7], "spread": [4.8, 3.9, 3.2]}}}, "fastest_reaction_by_r²SCAN+rVV10_at_250_C": {"equation": "O–H* + HfCl₄ → O–HfCl₃* + HCl", "sort": "exchange of its Cl with the face's O–H", "lengths_at_its_top_Å": {"O–H, parting": 1.39, "H–Cl, forming": 1.43, "Hf–O, forming": 2.1}, "reaction_energy_with_the_by_product_in_the_gas_eV": {"r²SCAN+rVV10": -0.56, "rev-vdW-DF2": -0.43, "optB88-vdW": -0.59, "HSE06-D3(BJ)": -0.66, "ωB97M-V": -0.67, "spread": "0.24 eV (43%)"}, "desorption_barrier_of_the_by_product_eV": {"r²SCAN+rVV10": 0.5, "rev-vdW-DF2": 0.4, "optB88-vdW": 0.49, "HSE06-D3(BJ)": 0.43, "ωB97M-V": 0.49, "spread": "0.10 eV (20%)"}, "vibrations": "calculated", "log10_prefactor_per_second_at_250_C": 12.5}}}, "inhibitor_on_the_clean_surfaces": {"oxidised W": {"doubts": ["Some of these results are doubtful; see the notes after them."], "whole_molecule": {"shortest_distances_Å": {"its C to the face's H": 2.06}, "bader_charge_of_the_bound_molecule_e": 0.1, "binding_energy_eV": {"r²SCAN+rVV10": -0.91, "rev-vdW-DF2": -0.83, "optB88-vdW": -1.04, "HSE06-D3(BJ)": -0.84, "ωB97M-V": -0.9, "spread": "0.21 eV (23%)"}, "vibrations": "calculated", "desorption": {"log10_prefactor_per_second_at_250_C": 16.9, "log10_rate_constant_per_second": {"r²SCAN+rVV10": [7.5, 9.3, 10.5], "rev-vdW-DF2": [8.4, 10.0, 11.1], "optB88-vdW": [5.9, 8.0, 9.4], "HSE06-D3(BJ)": [8.3, 10.0, 11.1], "ωB97M-V": [7.6, 9.4, 10.6], "spread": [2.5, 2.0, 1.7]}}}, "fastest_reaction_by_r²SCAN+rVV10_at_250_C": {"equation": "O–H* + hexyne → O–(hexyne·H)*", "doubts": ["Some of these results are doubtful; see the notes after them."], "sort": "addition of the face's O–H across its C≡C bond", "lengths_at_its_top_Å": {"O–H, parting": 1.81, "H–C, forming": 1.15, "C–O, forming": 2.92}, "bader_charge_of_the_gas's_atoms_at_its_end_e": 0.74, "reaction_energy_eV": {"r²SCAN+rVV10": -1.81, "rev-vdW-DF2": -1.7, "optB88-vdW": -1.86, "HSE06-D3(BJ)": -1.91, "spread": "0.21 eV (12%)"}, "vibrations": "calculated", "log10_prefactor_per_second_at_250_C": 12.2, "notes_on_the_results": {"doubts": ["Its reaction energy is that of a lower form of the product, to which no way was calculated."]}}, "other_reactions": [{"equation": "hexyne → C₆H₉* + H*, by C–H scission", "doubts": ["Some of these results are doubtful; see the notes after them."], "r²SCAN+rVV10": {"reaction_energy_eV": 0.55}, "notes_on_the_results": {"doubts": ["At 250 °C its product mostly falls back.", "The total spin changes on its way, and that crossing wasn't calculated.", "A path with a saddle 0.18 eV lower was passed over, for its poorer product or its other stages."]}}], "notes_on_the_results": {"doubts": ["D3's coefficients for W switch near these structures, by a step of about 0.13 eV for each such atom, so HSE06-D3(BJ)'s values are less sure."]}}}, "inhibitor_layers": {"oxidised W": {"form": "a layer of C₆H₁₁ from hexyne, held by C–O bonds, in place of some of the face's H (hexyne + H* → C₆H₁₁*)", "doubts": ["Some of these results are doubtful; see the notes after them."], "bonds_to_the_face": {"C–O": {"for_each_molecule": 1.0, "mean_Å": 1.37}}, "share_of_the_face_hidden_from_above": 0.85, "widest_opening_from_above_Å": 2.6, "face's_protons_left_in_the_cell": {"O–H": 2}, "energy_of_adding_the_first_eV": {"r²SCAN+rVV10": -1.87, "rev-vdW-DF2": -1.75, "optB88-vdW": -1.94, "HSE06-D3(BJ)": -1.93, "spread": "0.19 eV (10%)"}, "loss_by_heat": {"equation": "C₆H₁₁O* + H* → C₆H₁₂O", "doubts": ["The C₆H₁₂O that leaves is the enol. The ketone wasn't searched, and may leave sooner.", "Some of these results are doubtful; see the notes after them."], "reaction_energy_with_the_by_product_in_the_gas_eV": {"r²SCAN+rVV10": 2.13, "rev-vdW-DF2": 1.84, "optB88-vdW": 2.2, "HSE06-D3(BJ)": 1.71, "spread": "0.49 eV (23%)"}, "vibrations": "calculated", "log10_rate_per_molecule_per_second": {"r²SCAN+rVV10": [-8.2, -4.2, -1.5], "rev-vdW-DF2": [-6.7, -3.0, -0.5], "optB88-vdW": [-7.0, -3.2, -0.7], "HSE06-D3(BJ)": [-9.1, -4.9, -2.1], "spread": [2.4, 1.9, 1.6]}, "notes_on_the_results": {"doubts": ["D3's coefficients for W switch near these structures, by a step of about 0.13 eV for each such atom, so HSE06-D3(BJ)'s values are less sure.", "The step C₆H₁₁O* + H* → C₆H₁₂O uses up a cell's 2 remaining acidic H, so by itself it can take at most 2 of its 4 molecules, and only thins the layer.", "The layer is crowded, in that its weakest molecule gains 0.4 eV less than a lone one in r²SCAN+rVV10. Any one molecule's loss can relieve that, so a fast loss may only thin the layer."]}}, "loss_by_H₂O": {"equation": "C₆H₁₁O* + H₂O → C₆H₁₂O + OH*", "doubts": ["The C₆H₁₂O that leaves is the enol. The ketone wasn't searched, and may leave sooner.", "Some of these results are doubtful; see the notes after them."], "reaction_energy_with_the_by_product_in_the_gas_eV": {"r²SCAN+rVV10": 0.48, "rev-vdW-DF2": 0.4, "optB88-vdW": 0.69, "HSE06-D3(BJ)": 0.62, "spread": "0.29 eV (60%)"}, "vibrations": "calculated", "log10_rate_per_molecule_per_second": {"r²SCAN+rVV10": [-12.1, -9.6, -7.8], "rev-vdW-DF2": [-12.2, -9.6, -7.9], "optB88-vdW": [-11.9, -9.4, -7.7], "HSE06-D3(BJ)": [-14.1, -11.2, -9.2], "spread": [2.2, 1.8, 1.5]}, "notes_on_the_results": {"doubts": ["D3's coefficients for W switch near these structures, by a step of about 0.13 eV for each such atom, so HSE06-D3(BJ)'s values are less sure.", "The layer is crowded, in that its weakest molecule gains 0.4 eV less than a lone one in r²SCAN+rVV10. Any one molecule's loss can relieve that, so a fast loss may only thin the layer."]}}, "notes_on_the_results": {"doubts": ["D3's coefficients for W switch near these structures, by a step of about 0.13 eV for each such atom, so HSE06-D3(BJ)'s values are less sure."]}}, "SiO₂": {"form": "a layer of C₆H₁₁ from hexyne, held by C–O bonds, in place of some of the face's H (hexyne + H* → C₆H₁₁*)", "doubts": ["Some of these results are doubtful; see the notes after them."], "molecules_in_the_cell": 5, "molecules_per_nm2": 3.4, "height_Å": 4.4, "bonds_to_the_face": {"C–O": {"for_each_molecule": 1.0, "mean_Å": 1.39}}, "share_of_the_face_hidden_from_above": 0.94, "widest_opening_from_above_Å": 1.2, "widest_opening_with_one_missing_Å": 4.1, "face's_protons_left_in_the_cell": {"O–H": 1}, "energy_of_adding_the_first_eV": {"r²SCAN+rVV10": -1.68, "rev-vdW-DF2": -1.61, "optB88-vdW": -1.79, "HSE06-D3(BJ)": -1.78, "ωB97M-V": -1.64, "spread": "0.18 eV (11%)"}, "notes_on_the_results": {"doubts": ["By r²SCAN+rVV10 this form wouldn't be taken up in 100 s at 100 Pa and then stay for a second, between 100 and 300 °C, so the layer may not form.", "The layer with a hole lies 0.3 eV above the best packing of as many molecules, and one of its face's atoms is 1.6 Å from its place on the clean face. So the hole may be more reactive than a site that was never filled."]}}}, "precursor_on_a_full_layer": {"oxidised W": {"doubts": ["Some of these results are doubtful; see the notes after them."], "whole_molecule": {"shortest_distances_Å": {"its Hf to the face's O": 2.16}, "height_of_its_Hf_above_the_undisturbed_layer's_highest_heavy_atom_Å": -1.2, "bader_charge_of_the_bound_molecule_e": -0.04, "binding_energy_eV": {"r²SCAN+rVV10": -0.61, "rev-vdW-DF2": -0.34, "optB88-vdW": -0.63, "HSE06-D3(BJ)": -0.57, "spread": "0.29 eV (48%)"}, "vibrations": "estimated", "desorption": {"log10_prefactor_per_second_at_250_C": 17.8, "log10_rate_constant_per_second": {"r²SCAN+rVV10": [10.4, 11.8, 12.8], "rev-vdW-DF2": ["at once", "at once", "at once"], "optB88-vdW": [10.2, 11.6, 12.6], "HSE06-D3(BJ)": [10.9, 12.3, "at once"]}}}, "notes_on_the_results": {"doubts": ["D3's coefficients for W switch near these structures, by a step of about 0.13 eV for each such atom, so HSE06-D3(BJ)'s values are less sure."]}}, "SiO₂": "It wasn't calculated, since this layer isn't shown to stay at any of these temperatures, by any of the methods."}, "precursor_on_a_layer_with_one_molecule_missing": {"oxidised W": {"doubts": ["Some of these results are doubtful; see the notes after them."], "whole_molecule": {"shortest_distances_Å": {"its Cl to the face's H": 1.95, "its Hf to the face's O": 2.22}, "height_of_its_Hf_above_the_undisturbed_layer's_highest_heavy_atom_Å": -2.4, "bader_charge_of_the_bound_molecule_e": -0.03, "binding_energy_eV": {"r²SCAN+rVV10": -1.03, "rev-vdW-DF2": -0.73, "optB88-vdW": -1.08, "HSE06-D3(BJ)": -0.93, "spread": "0.35 eV (34%)"}, "vibrations": "estimated", "desorption": {"log10_prefactor_per_second_at_250_C": 16.6, "log10_rate_constant_per_second": {"r²SCAN+rVV10": [5.3, 7.4, 8.9], "rev-vdW-DF2": [8.8, 10.3, 11.3], "optB88-vdW": [4.7, 7.0, 8.5], "HSE06-D3(BJ)": [6.4, 8.4, 9.7], "spread": [4.1, 3.3, 2.8]}}}, "fastest_reaction_by_r²SCAN+rVV10_at_250_C": {"equation": "O–H* + HfCl₄ → O–HfCl₃* + HCl", "doubts": ["Some of these results are doubtful; see the notes after them."], "sort": "exchange of its Cl with the face's O–H", "lengths_at_its_top_Å": {"O–H, parting": 2.21, "H–Cl, forming": 1.3, "Hf–O, forming": 2.11}, "reaction_energy_with_the_by_product_in_the_gas_eV": {"r²SCAN+rVV10": -0.01, "rev-vdW-DF2": 0.1, "optB88-vdW": -0.17, "HSE06-D3(BJ)": -0.09, "spread": "0.27 eV"}, "vibrations": "calculated and from the clean face and estimated", "log10_prefactor_per_second_at_250_C": 13.1, "notes_on_the_results": {"doubts": ["In DFT its products didn't keep the equation's bonds while they lay together on the surface, so only their energy apart is given.", "Other bonds changed too, or an inhibitor was pushed up, and the energies include that."]}}, "notes_on_the_results": {"doubts": ["D3's coefficients for W switch near these structures, by a step of about 0.13 eV for each such atom, so HSE06-D3(BJ)'s values are less sure."]}}, "SiO₂": "It wasn't calculated, since this layer isn't shown to stay at any of these temperatures, by any of the methods."}, "comparison": {"about": "These are calculated steps on ideal slabs, and no forecast of whether or where a film grows, even where the methods agree. A rule that we built on such steps called 22 of 50 published cases of selective deposition rightly (44%), where always saying “no selectivity” gets 25. What follows comes from the same states as the rates above. The precursor's uptake is how often an empty site gains it for at least a second. Where the bound molecule stays that long, every collision is assumed to count, less any that a calculated saddle before that state turns back. Otherwise it's the collisions times the chance of its likeliest reaction that leaves its central atom there. It has a range where a product can fall back or carry that atom off, or where the whole molecule, if it ignored its neighbours, would fill most sites but leaves within a second, as the further step that uses that state up takes a second or no time. Where r²SCAN+rVV10 has a by-product leave within that second, its calculated exit is the further step, and gives no range. By our own criterion the inhibitor stays where a lone molecule takes the layer's form within 100 s at 100 Pa, and then can't return to the gas within a second. A form that loses an H to a metal, or an acidic one to a bare metallic nitride's N or a metal's adsorbed O (whose hop to the metal is assumed), stays instead unless it's over 0.2 eV uphill in free energy, with that H adsorbed or gone as H₂ at 0.1 Pa, and always where we lack the H's energy. The layer is then taken to be complete, unless heat removes one of its molecules, or takes one over the top of a scission on a metal (other than a β hydrogen's), within a second, which may only thin it, and the precursor then has no rate. Nor has it where a form that wouldn't last crosses such a top, or loses one of two fragments other than H, sooner than it returns to the gas. Otherwise, where no form stays the surface is taken to be clean, though a few molecules may still break there, and where only another form does, whose layer wasn't calculated, the precursor has no rate. A layer is full by our own cut-off on what a further molecule gains, and a missing molecule's site is as it was before the inhibitor came. Further bonds, cross-links and reactions of a molecule's leftover ligands are left out, and only a few sorts of loss were searched. A form that has given off a by-product is assumed not to return, though on a hydroxylated oxide it might, by taking a neighbouring OH's proton.", "the_inhibitor's_fate": {"oxidised W": {"r²SCAN+rVV10": ["stays", "stays", "stays but may not fill its layer"], "rev-vdW-DF2": ["stays", "stays but may not fill its layer", "has no known fate (its layer's energies and a lone molecule's disagree)"], "optB88-vdW": ["stays", "stays", "has no known fate (its layer's energies and a lone molecule's disagree)"], "HSE06-D3(BJ)": ["stays", "stays", "stays but may not fill its layer"]}, "SiO₂": {"r²SCAN+rVV10": ["reacts too slowly to stay", "reacts too slowly to stay", "reacts too slowly to stay"], "rev-vdW-DF2": ["reacts too slowly to stay", "reacts too slowly to stay", "reacts too slowly to stay"], "optB88-vdW": ["reacts too slowly to stay", "reacts too slowly to stay", "reacts too slowly to stay"], "HSE06-D3(BJ)": ["reacts too slowly to stay", "reacts too slowly to stay", "reacts too slowly to stay"], "ωB97M-V": ["reacts too slowly to stay", "reacts too slowly to stay", "reacts too slowly to stay"]}}, "log10_of_the_precursor's_uptake_on_oxidised W_over_that_on_SiO₂": {"without the inhibitor": {"r²SCAN+rVV10": [0.0, 0.0, 0.0], "rev-vdW-DF2": [0.1, 0.4, 0.9], "optB88-vdW": [0.0, 0.0, 0.1], "HSE06-D3(BJ)": [0.0, 0.0, 0.0], "ωB97M-V": [0.0, 0.0, 0.0], "spread": [0.1, 0.4, 0.9]}}, "at_250_C": {"the inhibitor": "By r²SCAN+rVV10, on oxidised W the inhibitor stays, and on SiO₂ it reacts too slowly to stay.", "without the inhibitor": "By r²SCAN+rVV10, on oxidised W the precursor is taken up by reacting (O–H* + HfCl₄ → O–HfCl₃* + HCl), at about 10^4 s⁻¹. On SiO₂ the precursor is taken up by reacting (O–H* + HfCl₄ → O–HfCl₃* + HCl), at about 10^4 s⁻¹. Its calculated uptake is within tenfold on the two by all 5 methods. It's over 1 s⁻¹ on both by all 5 methods."}}}